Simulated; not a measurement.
{"material": "amorphous SiO₂/largely crystalline HfO₂ with an oxide layer of 50% Pm and 50% Zr, at 3.6×10¹⁴ cations/cm²", "family": "thinner and thicker dipole layers between amorphous silica and largely crystalline hafnia", "design": {"dopant": "Pm", "codopant": "Zr", "share": 50, "cations": 4}, "added_cations_1e14_per_cm2": {"Pm": 1.81, "Zr": 1.81}, "method": "Learned potentials made this structure. NEP89 quenched the two films, and PET-MAD relaxed them, and then, with every mass set to 25 u, melted the middle of the stack at 5000 K, held it at 3200 K for 4.5 ps, cooled it to 1400 K in 9 ps and then to 100 K, and relaxed it. r²SCAN in our DFT code at 500 eV (PAW, Γ point, dipole correction) then relaxed it for up to 12 steps, towards 0.12 eV/Å. Atoms tagged 0 stayed where the potentials put them, and those tagged 2 moved as one body. The undoped stacks' and crystalline oxides' values were calculated beforehand in our DFT code, with the same PAW files. A threshold shift is the vacuum step of a blank, which is the same stack with a layer of HfO₂, less this stack's. The learned potential is poor for open 4f shells, so it melted La in place of Pm, and only the DFT relaxation tells the two apart. There Pm is trivalent, with its 4f electrons held in the core, so their levels are left out of the gap. The blank's layer has as many cations as this one. What HSE06 adds to the blank is taken from a blank with eight. No cell was tested for whether bonds still join the silica to the hafnia.", "check_against_measurements": {"summary": "At these doses this method failed its check, on La, Al and Y. With 4 cations their shifts from the blank were 0.165 V off (root mean square), where predicting no shift gives 0.166, and with 12 they were 0.37 V off, against 0.29. From the stack with no layer, which wasn't the check's zero, they were 0.05 and 0.20 V off. At both doses the three came out in the measured order, and differences between them were 0.04 and 0.31 V off, against 0.26 and 0.47 for predicting none. The measured values were interpolated or scaled from other doses. The other elements, and the gap, thickness and energy, are unchecked.", "properties": {}}, "limits": "There is no silicon channel, gate metal or fixed charge, and the layer was put at the interface by hand. The potentials have no explicit long-range electrostatics. PET-MAD's energies favour large dipoles more than r²SCAN's do, so it probably exaggerates differences between layers. The slab's free faces can set its gap. The melt's height is fixed by an assumed volume for each oxide, which the added thickness mostly repeats.", "caution": "Some of these results are doubtful; see the notes after them.", "zero_of_the_shifts": "The blank only adds HfO₂ to HfO₂, which should shift nothing, yet its vacuum step lies 0.21 ± 0.05 V from that of the stack with no layer, for an unknown cause. So the zero of these shifts is unsure by about that much, and those from the blank were mostly more negative than the measured ones.", "cells": 127, "threshold_shift_V": {"mean": -0.258, "standard_error": 0.069}, "added_thickness_angstrom": {"mean": 1.333, "standard_error": 0.024}, "slab_gap_r2SCAN_plus_HSE06_opening_eV": {"mean": 5.059, "standard_error": 0.043}, "energy_per_cation_from_crystalline_oxide_eV": {"mean": 0.05, "standard_error": 0.062}, "single_cells_shifts_V": [-0.73, -0.03, 0.07, 0.32, 0.27, 1.28, 0.09, 0.73, 0.18, -0.27, -2.22, -1.14, -1.3, -1.23, -0.03, -0.75, -1.13, 0.14, 0.21, 0.26, -0.86, -0.56, -0.34, 0.61, -1.36, -0.87, 0.11, -1.36, 0.1, -0.83, -0.29, -0.76, 0.19, -0.58, -0.01, -0.78, -0.55, 2.58, -0.83, 0.01, -0.77, 1.03, -0.08, -0.79, 0.2, -1.57, -1.35, 0.15, -0.62, -0.01, 0.09, -0.34, -1.14, 0.0, -0.76, -1.1, -2.05, -0.17, -0.87, -1.32, -0.3, -0.76, -0.26, 0.2, 0.79, -0.55, 0.95, -0.07, 0.15, -0.11, -0.13, -0.83, 1.65, 0.67, -1.09, -0.47, 0.65, -0.43, 0.58, -0.28, -1.0, 0.55, 0.1, -0.86, -0.51, -1.58, 0.18, 0.06, -1.47, -1.53, 1.45, 0.27, 0.46, -0.25, 0.52, 0.1, 0.2, 0.14, -1.04, 0.72, 0.04, 0.53, -0.04, 0.06, -1.2, 0.31, 0.03, -0.7, -0.63, 0.6, -0.66, -1.67, -0.3, -0.63, 0.91, -0.91, 0.03, -0.94, 0.47, -0.75, 0.01, -0.21, 1.19, -0.52, -0.92, 0.33, -0.94], "report": "Means over 127 cells, each ± its standard error. Learned potentials melted, quenched and relaxed them, and r²SCAN relaxed their middles further.\nLeft out: 1 because an atom of the melt reached an outer face.\nThreshold shift from the blank: −0.26 ± 0.07 V. Single cells scatter by 0.77 V, with quartiles of −0.81, −0.21 and +0.18 V.\nThat is a dipole of −0.19 ± 0.05 D for each added cation, counted positive where the hafnia's side is positive.\nFrom the stack with no layer, the shift would be −0.05 ± 0.07 V. At this dose that zero came nearer the measurements, on the three elements that were compared.\nFormal ionic charges on the same atoms, with no electronic screening, would give −0.81 ± 0.30 V from the blank.\nIn 4 of the cells, HSE06 at fixed atoms moves the shift by −0.02 ± 0.01 V. That isn't included.\nNo measured shift was compared for Pm.\nNo measured shift was compared for Zr.\nPm: effective coordination number 5.2, with Pm–O bonds of 2.36 Å. Of its oxygens, 43% also bind Si and 67% Hf. Its depths have a standard deviation of 1.5 Å.\nZr: effective coordination number 5.0, with Zr–O bonds of 2.07 Å. Of its oxygens, 39% also bind Si and 64% Hf. Its depths have a standard deviation of 1.7 Å.\nAgainst the stack with no layer, Si–O–Si bridges change by −1.5 ± 0.2 a cell, and oxygens on just one Si by +3.1 ± 0.4. Against the blank, whose HfO₂ itself opens about two bridges, they change by −0.0 ± 0.2 and −0.0 ± 0.4.\nThickness added to the stack with no layer: +1.33 ± 0.02 Å. The melt was held 1.38 Å taller, by an assumed 38.2 Å³ for each added cation with its oxygen, so this thickness mostly repeats an input.\nGap of the whole slab: 5.06 ± 0.04 eV, against 5.13 in the blank. It is r²SCAN's mean of 3.99 eV, plus the 1.07 eV that HSE06 adds in 4 of the cells.\nIn r²SCAN the highest filled state lies 95% on O, with 33% in the two unmelted outer layers. In r²SCAN the lowest empty state lies 42% on O, 42% on Hf, 9% on Zr, with 54% in the two unmelted outer layers. A state's shares are as our DFT code divides it among the atoms, and another division would give other shares.\nEnergy to take in a cation from Pm₂O₃ (space group 206, relaxed in r²SCAN in VASP) and ZrO₂ (space group 14, relaxed in r²SCAN in VASP): +0.05 ± 0.06 eV. It includes what the fast quench leaves in the glass.\nThe learned potential is poor for open 4f shells, so it melted La in place of Pm, and only the DFT relaxation tells the two apart. There Pm is trivalent, with its 4f electrons held in the core, so their levels are left out of the gap.\nThe blank's layer has as many cations as this one. What HSE06 adds to the blank is taken from a blank with eight. No cell was tested for whether bonds still join the silica to the hafnia.\nr²SCAN's root mean square force on the melted atoms was 0.27 eV/Å before it relaxed them. The largest force left in a cell has a median of 0.10 eV/Å, and is at most 1.04.", "notes_on_the_results": {"known_limit": "Where our DFT code holds a lanthanide's 4f shell in the core, it uses pslibrary's PAW files with an added f projector. That projector was set by agreement with VASP, so a repeat in VASP isn't wholly independent. "}, "run_times": ["melt and quench of 2 cells with the learned potential PET-MAD, 64 runs (155 atoms): 2,363 to 4,359 s each on 4 vCPUs (AMD EPYC, Intel Xeon).", "r²SCAN relaxation in our DFT code, 127 runs (155 atoms): 109 to 729 s each on 16 vCPUs (AMD EPYC, Intel Xeon).", "HSE06 single point in our DFT code, 4 runs (155 atoms): 402 to 594 s each on 16 vCPUs (AMD EPYC)."]}